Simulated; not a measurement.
{"formula": "BaLaPt2Zn2", "space_group": "P-3m1", "property": "optical response and colour of a metal", "method": {"name": "r²SCAN", "program": "dft", "known_error": "In our tests on 21 metals, its reflectance near 633 nm missed the measured one by 4 percentage points in the median, but by 19 to 28 in copper, TiN and AuAl₂, and in an earlier test by 38 in VN."}, "notes": ["The spectrum is that of independent particles, without local fields or spin–orbit coupling. The free electrons' damping isn't calculated, but taken as 0.1 eV. The transitions between bands are smeared by 0.1 eV, and their lifetimes, which would smooth peaks and dips, are left out.", "A reflectance is a flat surface's at normal incidence, and the colour is that of its mirror reflection in daylight. They and ε are means over polarisations. The film is free-standing and has that mean ε, and the sunlight is AM1.5G. The sphere is far smaller than the wavelength, and a value for a range is a mean over photon energy. The dip is the lowest clear local minimum from 390 to 750 nm, and its place is only rough.", "r²SCAN misplaces the f levels of La, so the transitions from or to them are unreliable.", "The lowest plasmon is taken as the first energy at which ε₁ rises through zero with an ε₂ under 2, or under 5 if that zero is sharp. The strongest peak of energy loss can lie far higher. Over 8 eV ε₁ often grazes zero, so the plasmon can be many eV wide, and another zero could have counted. Its energy hasn't been tested against measurement."], "values": {"unscreened_plasma_energy_of_free_electrons_eV": 4.24, "least_unscreened_plasma_energy_over_polarisations_eV": 2.8, "polarisation_of_plasmon_and_onset": "across c", "lowest_plasmon_eV": 8.01, "interband_onset_eV": null, "reflectance_percent": {"450 nm": 38, "550 nm": 54, "633 nm": 63, "650 nm": 64}, "permittivity_at_633_nm": {"ε1": -9.1, "ε2": 13}, "dip_in_reflectance": {"wavelength_nm": 460, "reflectance_percent": 37}, "interband_ε2": {"0.5 eV": 36, "0.75 eV": 26, "1 eV": 27, "1.25 eV": 27, "1.5 eV": 26, "2 eV": 12, "3 eV": 10, "5 eV": 3.9}, "plasmonic_quality_−ε1/ε2_at_633_nm": 0.72, "colour_CIELAB": {"L*": 79, "a*": 2, "b*": 16, "C*": 16}, "sunlight_absorbed_by_an_opaque_piece_percent": 42, "daylight_through_a_10_nm_film_percent": 42, "width_of_hyperbolic_range_eV": 0.0, "absorption_of_a_small_sphere_in_water_um2_per_um3": {"400 to 700 nm": 24, "700 to 1350 nm": 5.5}, "mean_interband_ε2_from_800_to_2500_nm": 27}, "structure": {"cell": {"a": 4.461, "c": 8.465}, "sites": [["Ba", "1a", 0, 0, 0], ["La", "1b", 0, 0, 0.5], ["Pt", "2d", "1/3", "2/3", 0.2879], ["Zn", "2d", "1/3", "2/3", 0.7275]], "relaxed_in": "r²SCAN", "starting_structure": "a calculated one from the Alexandria database"}, "ground_state": {"method": "r²SCAN", "program": "dft", "energy_above_hull_meV_per_atom": 2, "magnetic_order": "none"}, "notes_on_the_results": {"notes": ["The free electrons' plasma energy is 4.24 eV (4.8 across c and 2.8 along c). The plasmon is given for light polarised across c, where the crystal conducts best. That polarisation's ε₁ first rises through zero at 3.55 eV, but with an ε₂ of 7.9 that is too damped to count as a plasmon. The lowest zero that is sharp, or has little loss, is the plasmon at 8.01 eV.", "Up to 8 eV, the mean ε₂ of the transitions between bands has local peaks of 10 at 3.0 eV, 11 at 3.8 eV and 3.8 at 7.0 eV. For light polarised across c, the ε₂ of the transitions between bands is already over 1 at 0.3 eV, the lowest energy that is looked at, so no onset is given. A clear window, in which it stays under 1 just above the plasmon, is looked for only where the plasmon lies under 5 eV.", "At 633 nm, by axis, ε is −12 + 14i across c and −2.8 + 10i along c. Depending on the polarisation, it reflects 69% across c and 49% along c, a contrast of 20 points.", "Between 0.5 and 5 eV, a small sphere of it in water absorbs with its most prominent peak at 2.53 eV, where its cross-section for each volume is 33 μm² per μm³ and ε is −3.4 + 6.5i for the polarisation that absorbs most. By 5 eV that cross-section has risen further, to 122. The sphere's plasmon needs ε₁ near −3.5 and a small ε₂.", "From 2.17 eV to 3.54 eV, ε₁ is negative for one polarisation and positive for another, and that is the widest of several such stretches. But to count as hyperbolic it has to be larger in size than ε₂ in both, and no such range is 0.05 eV wide. Within that stretch it comes nearest at 2.49 eV, where ε is −4.1 + 6.6i across c and 3.9 + 6.4i along c."]}, "run_times": {"this_property": ["r²SCAN single point with independent-particle optics (6 atoms, 450 k-points, 69 empty bands, k·p interpolation between the k-points): 15 min on 4 vCPUs (AMD EPYC)."]}}